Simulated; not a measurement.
{"formula": "BaScSi", "space_group": "P4/nmm", "property": "electric field gradients and quadrupole couplings", "method": {"name": "r²SCAN", "program": "dft", "known_error": "In our tests on 74 crystals, none a known magnet or with a U, 83 quadrupole couplings lay typically 10% from the measured ones, but small ones can be far off, and in four salts with nearly degenerate d orbitals Fe's Mössbauer splittings were mostly 1.6 to 3 times too large."}, "notes": ["The gradients are for atoms at rest. Vzz is the tensor's principal value of largest size. A coupling is the size of eQVzz/h, for the isotope's tabulated quadrupole moment Q (Stone, IAEA, INDC(NDS)-0833, 2021).", "The gradients are those of the magnetic state, whose order, uneven filling of the orbitals or slight distortion can give a site a gradient or an asymmetry that the structure's symmetry forbids. Where it makes a site's atoms differ, the largest is given. An NQR line leaves out the hyperfine field of that order, which would split it.", "The remaining notes are on the crystal's structure and ground state.", "r²SCAN can give a metal moments that are too large, or that the real one lacks, and can choose the wrong order."], "caution": "Some of these results are doubtful; see the notes after them.", "values": {"sites": {"Ba": {"Vzz_1e21_V_per_m2": 2.22, "asymmetry": 0.0, "isotope": "137Ba", "quadrupole_coupling_size_MHz": 12.7, "highest_NQR_line_MHz": 6.33}, "Sc": {"Vzz_1e21_V_per_m2": 4.25, "asymmetry": 0.0, "Vzz_axis": "along c", "isotope": "45Sc", "quadrupole_coupling_size_MHz": 22.6, "highest_NQR_line_MHz": 4.84}, "Si": {"Vzz_1e21_V_per_m2": 1.87, "asymmetry": 0.0}}}, "structure": {"origin_choice": 2, "cell": {"a": 4.817, "c": 7.583}, "sites": [["Ba", "2c", 0.25, 0.25, 0.3567], ["Sc", "2a", 0.75, 0.25, 0], ["Si", "2c", 0.25, 0.25, 0.8181]], "relaxed_in": "r²SCAN", "starting_structure": "a calculated one from the Alexandria database"}, "ground_state": {"method": "r²SCAN", "program": "dft", "energy_above_hull_meV_per_atom": 46, "magnetic_order": "ferromagnetic"}, "notes_on_the_results": {"notes": ["At Ba and Si, a coarser mesh of k-points may change the gradient by up to a quarter, or by 0.04 × 10²¹ V/m² where it is small."]}, "run_times": {"this_property": ["r²SCAN single point with electric field gradients, 2 runs (6 atoms, spin-polarised): 19 s (1,210 k-points) and 33 s (2,268 k-points) on 16 vCPUs (AMD EPYC)."]}}